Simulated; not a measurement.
{"formula": "YAuO3", "space_group": "P2_1/m", "property": "lattice thermal conductivity", "of": {"temperature_K": 600}, "method": {"name": "the phonons' Boltzmann equation with three-phonon, four-phonon and isotope scattering, and wave-like tunnelling between branches, on forces from r²SCAN", "program": "The DFT code, phono3py 4.13 and FourPhonon 1.3, with our own scripts for the force constants", "known_error": "In our test of r²SCAN near 300 K on 44 crystals that are bonded in three dimensions, it lay typically 13% above single crystals' measured values and 50% above polycrystals', and one in ten was off by a factor of 2."}, "notes": ["The crystal is taken as perfectly ordered, and any mixing of its elements on one kind of site, as in a solid solution, would usually lower the conductivity, and greatly if their masses differ widely.", "The conductivity is a mean over directions, for the perfect lattice as it is at 0 K, whether or not that survives to this temperature.", "The force constants were fitted to the forces in 142 randomly displaced supercells, with Born charges found by perturbation theory with r²SCAN.", "The strongest bonds set the cubic forces' share, which says little of a loosely held atom.", "The carriers' medians are weighted by the heat that each mode carries, and that of the free path needn't be the product of the other two. These medians follow whichever modes still carry the heat, so more scattering can raise them.", "The carriers' speed along a direction is only its part that way, and the figures that name no direction are of the mean.", "Branches are counted from the lowest at each wavevector.", "The phonons' mesh has 945 wavevectors, and a listed mode's share of the heat is that of all its equivalent wavevectors together. The modes nearest Γ also stand for the longer waves that the mesh misses, so their shares, and those of the lowest frequencies, depend on the mesh.", "Tunnelling between branches is in the conductivity, and is left out of the shares of the heat and of the medians.", "An element's sites are numbered in the order in which the structure lists them.", "Wavevectors q are in the reciprocal axes of the conventional cell.", "The values leave out spin–orbit coupling.", "The remaining notes are on the crystal's structure and ground state.", "In our tests on compounds of Rh, Ir, Pd, Pt or Au with oxygen or a halogen, the gap in r²SCAN was typically 30 to 50% narrower than HSE06's, which may itself be too wide."], "values": {"conductivity_W_per_m_K": 7.0, "conductivity_by_axis_W_per_m_K": {"a": 4.7, "b": 9.2, "c": 7.1}, "principal_conductivities_W_per_m_K": [3.3, 8.6, 9.2], "isotopically_pure_conductivity_W_per_m_K": 7.0, "conductivity_in_100_nm_grains_W_per_m_K": 5.2, "conductivity_by_axis_within_one_100_nm_grain_W_per_m_K": {"a": 3.4, "b": 7.2, "c": 4.9}, "frequency_below_which_heat_is_carried_in_100_nm_grains_cm-1": {"50%": 90, "90%": 279}, "percent_of_heat_by_the_lowest_three_branches_in_100_nm_grains": 58, "lattice_thermal_diffusivity_mm2_per_s": 2.3, "isochoric_heat_capacity_MJ_per_m3_K": 3.02, "heat_carriers": {"median_free_path_nm": 19, "median_speed_km_per_s": 2.7, "median_lifetime_ps": 6.8, "percent_of_heat_capacity_that_carries_half_the_heat": 1.7}, "heat_carriers_along_the_best_direction": {"median_speed_km_per_s": 2.2, "median_lifetime_ps": 5.3, "percent_of_heat_capacity_that_carries_half_the_heat": 1.9}, "heat_carriers_along_the_worst_direction": {"median_speed_km_per_s": 1.5, "median_lifetime_ps": 6.4, "percent_of_heat_capacity_that_carries_half_the_heat": 1.0}, "frequency_below_which_heat_is_carried_cm-1": {"50%": 73, "90%": 217}, "percent_of_heat_by_frequency_cm-1": {"0 to 50": 32, "50 to 100": 35, "100 to 150": 17, "150 to 200": 5, "200 to 250": 3, "250 to 300": 1, "300 to 350": 1, "350 to 400": 1, "over 400": 5}, "percent_of_heat_by_branch": {"1": 18, "2": 24, "3": 26, "4": 4, "5": 5, "6": 3, "7 to 30": 19}, "modes_that_carry_the_most_heat": [{"branch": 3, "at": "q = (0, 0, 1/9)", "equivalent_wavevectors": 2, "frequency_cm-1": 41, "speed_km_per_s": 6.3, "lifetime_ps": 40, "percent_of_heat": 3.0}, {"branch": 3, "at": "q = (0, 1/7, 0)", "equivalent_wavevectors": 2, "frequency_cm-1": 41, "speed_km_per_s": 5.6, "lifetime_ps": 37, "percent_of_heat": 2.4}, {"branch": 3, "at": "q = (1/15, 0, 0)", "equivalent_wavevectors": 2, "frequency_cm-1": 31, "speed_km_per_s": 4.9, "lifetime_ps": 47, "percent_of_heat": 2.0}, {"branch": 3, "at": "q = (0, 1/7, 1/9)", "equivalent_wavevectors": 4, "frequency_cm-1": 54, "speed_km_per_s": 5.5, "lifetime_ps": 19, "percent_of_heat": 1.9}, {"branch": 2, "at": "q = (0, 1/7, 0)", "equivalent_wavevectors": 2, "frequency_cm-1": 22, "speed_km_per_s": 3.1, "lifetime_ps": 89, "percent_of_heat": 1.7}, {"branch": 2, "at": "q = (1/15, 1/7, 0)", "equivalent_wavevectors": 4, "frequency_cm-1": 30, "speed_km_per_s": 3.1, "lifetime_ps": 51, "percent_of_heat": 1.7}, {"branch": 1, "at": "q = (1/15, 0, 0)", "equivalent_wavevectors": 2, "frequency_cm-1": 15, "speed_km_per_s": 3.1, "lifetime_ps": 87, "percent_of_heat": 1.5}, {"branch": 2, "at": "q = (0, 1/7, 1/9)", "equivalent_wavevectors": 4, "frequency_cm-1": 35, "speed_km_per_s": 3.6, "lifetime_ps": 34, "percent_of_heat": 1.4}], "heat_capacity_weighted_anharmonic_linewidth_percent_of_frequency": 2.6, "cubic_forces_at_classical_thermal_displacements_percent_of_harmonic": 21, "four_phonon_percent_of_heat_carrying_phonons_scattering": 8, "tunnelling_percent_of_conductivity": 5}, "structure": {"cell": {"a": 3.423, "b": 6.778, "c": 5.52, "beta": 91.15}, "sites": [["Y", "2e", 0.2651, 0.25, 0.506], ["Au", "2a", 0, 0, 0], ["O", "2e", 0.8178, 0.25, 0.1636], ["O", "4f", 0.2441, 0.556, 0.3236]], "relaxed_in": "r²SCAN", "starting_structure": "a calculated one from the Alexandria database"}, "ground_state": {"method": "r²SCAN", "program": "dft", "energy_above_hull_meV_per_atom": 6, "magnetic_order": "none"}, "notes_on_the_results": {"notes": ["The direction of the lowest principal value lies 31° from a.", "The conductivity would be 8% higher without four-phonon scattering, and 2% lower in the relaxation-time approximation.", "Our own correction for the longest sound waves, which phono3py's mesh samples poorly, gives 10% of the conductivity.", "The grains' walls are taken to scatter every phonon. The conductivity in grains includes 0.33 W/(m K) of tunnelling, which was calculated again with the walls' scattering added to the modes' widths. The values by axis within one grain include tunnelling.", "Tunnelling isn't calculated again for the mean values without four-phonon scattering and with one isotope of each element, but is held at 0.33 W/(m K).", "By the fitted force constants, the lowest optical mode at Γ is 104 cm⁻¹, moving the atoms mostly along a, with 93% of its kinetic energy on Au; and the lowest mode of the waves that double the cell, at q = (0, 0, 1/2), is 59 cm⁻¹, moving the atoms mostly along a, with 78% of its kinetic energy on Y and 22% on O (20% on O2). A mode can be low because its atoms are heavy, so these shares needn't show which atom is held most loosely.", "A separate calculation of its harmonic spectrum, by frozen waves, found no imaginary mode at its own wavevectors.", "The remaining notes are on the crystal's structure and ground state.", "The crystal lies 6 meV per atom above another structure of this formula, one built by analogy with a form of LaAuO₃, in space group Pbcm."]}, "run_times": {"this_property": ["Drawing of randomly displaced supercells: 1 s on 4 vCPUs (AMD EPYC).", "r²SCAN single point, 80 runs: from 12 s (40 atoms, 2×2×2 k-mesh) to 38 s (40 atoms, 12 k-points) on 4 vCPUs (AMD EPYC), summing to 27 min.", "r²SCAN single point, 66 runs: from 10 s (40 atoms, 15 k-points) to 35 s (50 atoms, 15 k-points) on 16 vCPUs, summing to 19 min.", "r²SCAN DFPT permittivity and Born charges with their ground state (10 atoms, 108 k-points, further k-points of its own for the field's response): 22 s on 16 vCPUs (AMD EPYC).", "phono3py and FourPhonon, phonon Boltzmann transport with three-phonon scattering and randomly sampled four-phonon processes, after a fit of force constants to given forces (10 atoms, 945 three-phonon q-points): 6.4 min on 16 vCPUs (AMD EPYC).", "Together these used 8.7 vCPU-hours."]}}